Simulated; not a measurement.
{"fragment": "SiCl3", "formula": "SiCl3", "covered_by": "Si*, 14 in the cell, or 13.4 a nm²", "face": "δ-Ni₂Si(100)", "about": "Part of a network of reactions for the thermal atomic layer deposition of Ni2Si on itself. The slab was cut from the crystal at rev-vdW-DF2's lattice (a = 5.016, b = 3.715, c = 7.040 Å), and is 6.9 Å thick, with its lowest 44% of atoms held and Ni outermost. In rev-vdW-DF2 it had the lowest surface energy, by only 1 to 3%, of 57 endings of 9 low-index faces that aren't polar, each in its smallest cell, at chemical potentials midway between those of the film's equilibria with its two neighbouring solids. In rev-vdW-DF2's tests of this slab with Cl, CO and an adatom, a finer k-mesh than the energies' moved an energy of adsorption by up to 0.007 eV (0.5%), a wider cell (where the site was the same) by 0.009 eV (0.7%), and more held layers by 0.07 eV (5.0%), where the percentages are of those energies' mean size. The film is taken to be this form of the crystal, though it may grow in another, or be amorphous.", "method": "Plane-wave PAW DFT in our DFT code. rev-vdW-DF2 made the structures and vibrations, from starts that learned potentials proposed, and r²SCAN+rVV10, optB88-vdW and RPBE are single points on those structures. optB88-vdW is close kin to rev-vdW-DF2, so their agreement shows little. RPBE has no dispersion, so it binds large fragments too weakly, to the slab and to each other. A star marks what is adsorbed. Energies are electronic, with no zero-point energy unless they say so. PET-MAD ran with D3 dispersion. The slab is Ni48Si24, with its lowest 32 atoms held, in a cell of 1.05 nm² by 25 Å, with a dipole correction. Its k-mesh is 2×2 shifted for structures and 3×3 for energies, which are extrapolated from a Gaussian smearing of 0.2 eV. Each energy had a search for lower electronic states. rev-vdW-DF2's also tested for a magnet, and the other methods have spin only where it found one. In a bond or a structure the slab's atoms are marked (s) and the layer's (l), and z is from the slab's highest atom under the layer alone. Atoms count as bonded within 1.22 times the sum of their covalent radii plus 0.1 Å, and hollows of different stacking aren't told apart. Wavenumbers are with the slab held still, so by the reduced mass the stretch of a bond to one of its atoms is too low, by up to about half where that atom is much the lighter. The layer is held still too, so the stretch of a heavy atom's bond to one of its light atoms can be several times too low. The layer serves as the surface. Its atoms stay near their places in the lowest arrangement found in which all touch the slab, and none of the slab's moves by over about 1.8 Å. Each energy is taken against that layer alone. Whatever the equation names is added to the whole layer. Whether such a layer would form, or last at a process's temperature, isn't tested here.", "the_layer_alone_in_rev-vdW-DF2": {"copies_by_their_bonds": {"Si to 2 Ni": 4, "Si to 3 Ni and 2 Si": 4, "Si to 2 Ni and 1 Si": 2, "Si to 3 Ni and 1 Si": 2, "Si to 1 Ni": 2}, "contacts_of_bonding_length_between_copies": {"Si–Si": 18}}, "known_errors": ["Against 9 binding energies of H, O and small molecules on Ru, Rh and Ir, derived from measurements, the mean absolute error was 0.33 eV (29% of the mean size) in rev-vdW-DF2, 0.49 (43%) in r²SCAN+rVV10, 0.33 (29%) in optB88-vdW and 0.29 (25%) in RPBE. In rev-vdW-DF2, all of them were too strong. RPBE's error is mostly that of NH₃ and two alkanes, which it binds too weakly or not at all. In rev-vdW-DF2, 7 differences between them of over 0.2 eV (0.61 on average) were 25% off, and 100% had the right sign. So rev-vdW-DF2 missed our pass mark (0.2 eV and 25%, with differences under 50% off and 85% right in sign). Trends between faces are barely tested. No measured case had a halogen, a precursor or a large ligand, or was on Mo or a compound.", "That check is of clean faces. Among spectators only two values were checked, water's binding among O on Ru and CO's barrier to burning among O on Rh (with 0.44 of a layer, against the measured 0.5), and the mean absolute error was 0.18 eV (20% of the mean size) in rev-vdW-DF2, 0.33 (37%) in r²SCAN+rVV10, 0.18 (21%) in optB88-vdW and 0.27 (30%) in RPBE. These are too few for a pass.", "A lower arrangement may exist. A fragment that is no step's reactant has seldom had such a start.", "Of 161 random states and tops on covered faces, a search twice as long from another seed found one lower by over 0.1 eV for 29 (18%), by 1.12 eV at most, and only a higher one for 25. It found one for 1 of the 2 that had none.", "In 14 random cases with no spin in the narrower cells, VASP's r²SCAN+rVV10 gave the saddles' heights over their two ends within 0.008 eV of this program's on average (1.0% of their mean size), and 0.04 eV at worst."], "search": "The learned potential PET-MAD relaxed 112 starts, and then 64 changes to the lowest. Another learned potential relaxed the lowest again, with more starts. DFT relaxed 4 of the proposed structures.", "reaction": "3 HCl(g) + SiH4(g) → SiCl3* + 3.5 H2(g)", "its_energy_eV": {"covered": {"rev-vdW-DF2": -3.52, "r²SCAN+rVV10": -3.85, "optB88-vdW": -3.63, "RPBE": -2.5, "range": "1.35 eV, 40% of their mean size (0.33 eV without RPBE)", "signs": "agree"}, "clean": {"rev-vdW-DF2": -3.96, "r²SCAN+rVV10": -4.23, "optB88-vdW": -4.04, "RPBE": -2.81}}, "rise_from_the_clean_face_eV": {"rev-vdW-DF2": 0.44, "r²SCAN+rVV10": 0.38, "optB88-vdW": 0.41, "RPBE": 0.31, "range": "0.13 eV, 34% of their mean size (0.06 eV without RPBE)", "signs": "agree"}, "in_rev-vdW-DF2": {"bonded": "Si to 1 Si", "bonded_on_the_clean_face": "Si to 2 Ni; Cl to 1 Ni", "bonds_to_the_slab_Å": {"Si2–Si(l)": [2.35]}, "own_bonds_Å": {"Cl1–Si2": 2.08, "Si2–Cl3": 2.06, "Si2–Cl4": 2.07}, "bader_charge_e": -0.28, "bader_charges_e": {"Cl1": -0.74, "Si2": 1.92, "Cl3": -0.73, "Cl4": -0.73}, "work_function_eV": {"the_layer_alone": 4.92, "with_it": 5.04}, "wavenumbers_cm-1": "13 28 45 93 98 112 171 174 278 482 524 541", "structure_Å": "Cl1 0.00 0.00 3.74; Si2 -0.72 -1.95 3.67; Cl3 -2.53 -1.99 4.66; Cl4 0.62 -3.08 4.77; Si(l) -0.80 -2.84 1.49"}, "doubts": ["Some of these results are doubtful; see the notes after them."], "notes_on_the_results": {"doubts": ["SiCl3* moves an atom of the slab or the layer by 0.79 Å, so it doesn't simply lie on the face as that was cut."]}, "run_times": ["a search for a fragment's layers with the learned potential PET-MAD (97 atoms): 3,870 s on 16 vCPUs (AMD EPYC).", "anneals by molecular dynamics, and relaxations with a learned potential, and not DFT (86 atoms): 100 s on one shared H100.", "relaxations with a learned potential, and not DFT, 2 runs (86 to 90 atoms): 1 to 25 s each on one shared H100.", "rev-vdW-DF2 relaxation of a slab in our DFT code, 9 runs (86 to 90 atoms): 56 to 310 s each on 16 vCPUs (AMD EPYC, Intel Xeon).", "rev-vdW-DF2 single point on a slab in our DFT code, with a search for lower electronic states, 4 runs (86 to 90 atoms): 45 to 583 s each on 16 vCPUs (AMD EPYC, Intel Xeon).", "a search for a fragment's poses with the learned potential PET-MAD (90 atoms): 808 s on 16 vCPUs (AMD EPYC).", "r²SCAN+rVV10 single point on a slab in our DFT code, with a search for lower electronic states, 2 runs (86 to 90 atoms): 115 to 300 s each on 16 vCPUs (AMD EPYC, Intel Xeon).", "optB88-vdW single point on a slab in our DFT code, with a search for lower electronic states, 2 runs (86 to 90 atoms): 49 to 66 s each on 16 vCPUs (AMD EPYC, Intel Xeon).", "RPBE single point on a slab in our DFT code, with a search for lower electronic states, 2 runs (86 to 90 atoms): 57 to 58 s each on 16 vCPUs (AMD EPYC).", "rev-vdW-DF2 force constants of an adsorbate by finite differences in our DFT code (90 atoms): 493 s on 16 vCPUs (AMD EPYC)."]}